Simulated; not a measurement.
{"formula": "AgInTe2", "space_group": "I-42d", "property": "doping limits", "method": {"name": "r²SCAN+rVV10 supercells of the charged native defects, at one k-point, corrected for their size, and set against HSE06's band edges", "program": "VASP 6.6.1, with our DFT code for the band edges and the permittivity, and pydefect 0.10.1 for the correction", "known_error": "Where two crystals' limits differed by 0.75 eV or more, the one with the lower value had reached the higher measured carrier density in 26 of 26 p-type pairs, mostly against three oxides, and 36 of 47 n-type ones, and in wide gaps the limits can be too hopeful by 0.7 eV or more."}, "notes": ["The limits are from vacancies of Ag, In and Te; interstitial Ag, In and Te; the antisites Te on Ag, Te on In, Ag on Te, In on Te, In on Ag and Ag on In. Net charges are in brackets, with any spin. With its electrons paired, each is taken at its usual charges, or, if it has none, at growing charges of both signs, up to one that is too great for it, and beyond 4 only as far as its ions' full charges lead. Unpaired electrons are tried where one of those states has a level for them. A listed state needn't be the defect's stable one anywhere in the gap, and at a high charge may include carriers that the host traps beside it. The supercell has 48 atoms, and its images lie 12.1 Å apart. There, at one mean-value k-point, away from Γ, VASP relaxed 55 defect structures with PBEsol, and then, with r²SCAN+rVV10, each defect's best at each charge that it held. A relaxation stops, often at its first step in the second functional, once it is predicted to gain under 4 meV more in the first or 8 meV in the second, and that gain is counted. One that runs out of steps may have up to 50 meV left. The size correction (after Kumagai and Oba) uses a static permittivity of 11.9 to 12.6 by axis.", "A limit is the Fermi level at which the first of these native defects costs nothing, and says nothing of whether a dopant dissolves or is shallow.", "The remaining notes are on the crystal's structure and ground state.", "r²SCAN+rVV10 puts Cu's and Ag's filled d levels too high, so such a compound's gap is typically 0.6 to 1.1 eV too narrow, and can close.", "With spin–orbit coupling a gap in r²SCAN+rVV10 is usually too narrow, so it needn't be nearer the real one than the gap without."], "values": {"host_band_gap_eV": 0.99, "p_type_limit_above_valence_band_eV": -0.11, "n_type_limit_below_conduction_band_eV": 0.2, "growth_for_these_limits": "the best for each doping"}, "structure": {"cell": {"a": 6.476, "c": 12.758}, "sites": [["Ag", "4a", 0, 0, 0], ["In", "4b", 0, 0, 0.5], ["Te", "8d", 0.2457, 0.25, 0.125]], "relaxed_in": "r²SCAN+rVV10", "starting_structure": "a measured one from the Crystallography Open Database"}, "ground_state": {"method": "r²SCAN+rVV10", "program": "our DFT code", "energy_above_hull_meV_per_atom": 0, "magnetic_order": "none"}, "notes_on_the_results": {"notes": ["Aligned by the mean electrostatic potential, HSE06's valence-band top lies 0.27 eV below r²SCAN+rVV10's, and its conduction-band bottom 0.18 eV above r²SCAN+rVV10's, whose gap is 0.54 eV with the supercell's settings. These values leave out spin–orbit coupling, which narrows the ground state's gap by 0.19 eV. The chemical potentials are bounded by the crystal's competing phases, calculated in our DFT code with r²SCAN+rVV10 at 0 K. Any lower form of its own formula is ignored.", "p-type limit: −0.11 eV, counted from the valence-band top into the gap, and so inside the band. Only with the Fermi level there would In on Ag (2+) cost nothing. By HSE06's edges that is too near the edge to tell whether p-type doping is hindered. This is in the growth that favours p-type doping most, with chemical potentials, counted from the elements at 0 K, of −0.12 eV for Ag, −1.18 eV for In and 0.00 eV for Te, in equilibrium with elemental Te and solid Ag₂Te from our own calculations. The limit depends on how stable solid Ag₂Te really is, for which only a predicted structure was used.", "In that growth, with the Fermi level at the valence-band top, the formation energies, in the order in which the donors would pin it, are 0.22 eV for In on Ag (2+), 0.31 eV for interstitial Ag (+), 2.00 eV for interstitial In (3+), 2.05 eV for Te on Ag (3+), 1.76 eV for interstitial In (2+, spin 1/2), 2.90 eV for Ag on Te (3+), 3.01 eV for In on Te (3+), 2.01 eV for the Te vacancy (2+), 1.06 eV for Te on In (+), 1.11 eV for In on Ag (+, spin 1/2), 1.20 eV for Te on Ag (+), 2.89 eV for Ag on Te (2+, spin 1/2), 3.01 eV for In on Te (2+, spin 1/2), 1.77 eV for interstitial In (+), 1.99 eV for Ag on Te (+), 2.66 eV for In on Te (+) and 2.73 eV for the Te vacancy (+, spin 1/2). Where a defect costs more at a greater charge, by these energies it never takes that charge with the Fermi level in the gap. In on Ag (2+) has 4 Te at 2.82 Å, where Ag had 4 Te at 2.77 Å.", "n-type limit: 0.20 eV, counted from the conduction-band bottom into the gap. With the Fermi level there, the Ag vacancy (−) costs nothing. By HSE06's edges that is too near the edge to tell whether n-type doping is hindered. This is in the growth that favours n-type doping most, with chemical potentials, counted from the elements at 0 K, of 0.00 eV for Ag, −0.81 eV for In and −0.25 eV for Te, in equilibrium with elemental Ag and solid Ag₂Te from our own calculations.", "In that growth, with the Fermi level at the conduction-band bottom, the formation energies, in the order in which the acceptors would pin it, are −0.20 eV for the Ag vacancy (−), 0.13 eV for Ag on In (2−), 0.83 eV for the In vacancy (3−), 1.20 eV for the In vacancy (2−, spin 1/2), 0.67 eV for Ag on In (−, spin 1/2), 2.64 eV for Ag on Te (3−), 1.92 eV for the Te vacancy (2−), 2.54 eV for interstitial Te (2−), 4.09 eV for In on Te (3−), 3.08 eV for In on Te (2−, spin 1/2), 1.84 eV for the Te vacancy (−, spin 1/2), 1.98 eV for Ag on Te (−), 2.31 eV for interstitial Te (−, spin 1/2) and 2.35 eV for In on Te (−). Where a defect costs more at a greater charge, by these energies it never takes that charge with the Fermi level in the gap. Around the Ag vacancy (−), its 4 nearest Te (at first 2.77 Å away) move about 0.25 Å inwards.", "Te on Ag (2+), Te on In (3+), Te on In (2+), In on Te (5+) and In on Te (4+) are left out, since each doesn't hold that charge here, and takes electrons from the valence band or from distant atoms. Ag on Te (2−) is left out, since it doesn't hold that charge here, and gives electrons to the conduction band or to distant atoms. Whether a defect holds a charge was tested only in PBEsol or r²SCAN, so a state that is left out might be held with the Fermi level between r²SCAN's band edge and HSE06's. The p-type limit lies beyond r²SCAN's own band edge, so such a state could pin the Fermi level sooner. A hole or an electron in a wide orbital that is made of a band's own states is taken to move with that band's edge from r²SCAN to HSE06. The formation energies above include that change, which is 0.27 eV for Ag on Te (2+, spin 1/2), 0.27 eV for In on Te (2+, spin 1/2), 0.27 eV for the In vacancy (2−, spin 1/2), 0.27 eV for Ag on In (−, spin 1/2), 0.36 eV for In on Te (3−) and 0.18 eV for In on Te (2−, spin 1/2)."]}, "run_times": {"this_property": ["Our DFT code, r²SCAN single point, 2 runs (8 atoms): 7 s (32 k-points) and 9 s (147 k-points) on 4 vCPUs (Intel Xeon 6975P-C).", "Our DFT code, r²SCAN single point with band energies, 3 runs (8 atoms): from 8 s (5×5×5 k-mesh, bands at 3 k-points) to 17 s (5×5×5 k-mesh, bands at 61 k-points) on 4 vCPUs, summing to 37 s.", "Our DFT code, HSE06 single point, 2 runs (8 atoms, 75 k-points): 43 to 45 s each on 16 vCPUs (AMD EPYC).", "Our DFT code, r²SCAN DFPT Γ-point phonons, permittivity and Born charges with their ground state (8 atoms, 147 k-points, 147-point k-mesh for the density and further k-points of its own for the field's response): 68 s on 16 vCPUs (AMD EPYC).", "pydefect, finite-size charge corrections, 88 runs: 1 to 3 s each on 4 vCPUs, summing to 3.6 min.", "Its runs, timed or not, include those on the perfect crystal, and any on an element, but not those behind its hull of competing phases."]}}